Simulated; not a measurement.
{"formula": "BaMg2Bi2", "space_group": "Fddd", "property": "refractive index and optical absorption", "method": {"name": "r²SCAN with spin–orbit coupling, by independent particles, with the shift that would give HSE06's gap without the coupling, and without excitons, local fields or phonons", "program": "dft"}, "notes": ["Optical spectrum by independent particles, in the DFT code with r²SCAN and spin–orbit coupling, on the structure that r²SCAN+rVV10 relaxed, without excitons, local fields or phonons. Each transition is smeared by 0.1 eV, which limits how well an onset is placed.", "The remaining notes are on the crystal's structure and ground state.", "The ground state's two gaps alone don't show whether spin–orbit coupling has inverted the bands.", "Without spin–orbit coupling, the gap in r²SCAN+rVV10 of a compound of Pb, Bi or Po can be far wider than the real one, as it is in PbTe and Bi₂Te₃.", "With spin–orbit coupling a gap in r²SCAN+rVV10 is usually too narrow, unless the bands are inverted, so it needn't be nearer the real one than the gap without."], "caution": "Some of these results are doubtful; see the notes after them.", "values": {"refractive_index_at_589_nm": null, "onset_of_direct_absorption_at_1_per_μm_eV": null}, "structure": {"origin_choice": 2, "cell": {"a": 9.778, "b": 11.835, "c": 11.981}, "sites": [["Ba", "8a", 0.125, 0.125, 0.125], ["Mg", "16f", 0.125, 0.4934, 0.125], ["Bi", "16g", 0.125, 0.125, 0.4161]], "relaxed_in": "r²SCAN+rVV10", "starting_structure": "a calculated one from the Alexandria database"}, "ground_state": {"method": "r²SCAN+rVV10", "program": "dft", "energy_above_hull_meV_per_atom": 87, "magnetic_order": "none"}, "notes_on_the_results": {"notes": ["Since the unshifted direct gap with the coupling is so narrow, none of the figures in these notes is given as a value.", "Every transition is moved up by 0.12 eV, which without the coupling would make the least direct gap 0.76 eV, as in HSE06. The coupling narrows r²SCAN's least direct gap by 0.50 eV, to 0.14 eV, which the shift makes 0.27 eV. It narrows r²SCAN's band gap by 0.50 eV, and the same change turns the 0.76 eV in HSE06 into 0.27 eV.", "Averaged over polarisations, absorption reaches 1 per μm (10⁴ cm⁻¹) at 0.90 eV, which is 0.63 eV above the band gap of 0.27 eV, and 10 per μm at 1.58 eV. At 589 nm (2.10 eV) it is 27 per μm. Direct absorption that is under 1 per μm, but can still matter in a thick piece, begins at the least direct gap of 0.27 eV.", "Some polarisation reaches 1 per μm at 0.58 eV, but from 0.69 to 0.87 eV none does, and only at 0.97 eV do they all. So no spread is given. By axis, it is first reached at 0.87 eV along a, 0.58 eV along b and 0.97 eV along c. In between, the strongest absorption falls back to 0.69 per μm, at 0.72 eV.", "Up to 7 eV, the mean ε₂, smoothed by 0.1 eV, has a peak of 14 at 3.6 eV.", "With the ions held, the mean permittivity is 11.88 in the static limit, for a long-wave index of 3.45 and a birefringence of 0.281. At 589 nm the mean refractive index is 3.94 (4.08 along a, 3.90 along b and 3.85 along c), with a birefringence of 0.234. That photon's energy lies above the direct gap, so the index there is the real part of a complex one, and can change fast with the wavelength. The mean index doesn't rise from 656 nm to 486, where it is 3.89 and 3.79, so it has no Abbe number.", "Sunlight (AM1.5G) offers 69.0 mA/cm² above the band gap of 0.27 eV, of which a film 500 nm thick on a mirror, with no reflection at its front, absorbs 56.2. With only the radiative loss of a perfect absorber with that gap, the film's efficiency would be 2.8%.", "Without the coupling, by the same functional and shift, absorption would reach 1 per μm at 1.27 eV, which is 0.51 eV above its band gap of 0.76 eV; the spread between polarisations would be 0.35 eV; at 589 nm the absorption would be 21 per μm and the index 4.23; the film's efficiency would be 17.6%.", "With the coupling the unshifted direct gap is under 0.15 eV. In this sum one k-point at so narrow a gap stands for its whole cell of the mesh, or is missed, so the absorption near the edge and the permittivity can be out several times over.", "The remaining notes are on the crystal's structure and ground state.", "The crystal lies 87 meV per atom above another structure of this formula, a measured one (COD 7221204) in space group P-3m1."], "on_the_method": {"known_error": "Our tests don't cover a spectrum that fails its checks."}}, "run_times": {"this_property": ["r²SCAN single point, 2 runs (10 atoms): 6 s (3×3×3 k-mesh) and 14 s (5×5×5 k-mesh) on 4 vCPUs (Intel Xeon).", "r²SCAN single point with band energies (10 atoms, 4×4×4 k-mesh, bands at 87 k-points): 11 s on 16 vCPUs (Intel Xeon).", "r²SCAN single point with band energies (10 atoms, 4×4×4 k-mesh, bands at 4 k-points): 9 s on 4 vCPUs (Intel Xeon).", "HSE06 single point with band energies (10 atoms, 4×4×4 k-mesh, bands at 1 k-point): 12 s on 16 vCPUs (AMD EPYC).", "r²SCAN+SOC single point with band energies (10 atoms, 4×4×4 k-mesh, with a search for the band edges over many further k-points): 10 s on 16 vCPUs (AMD EPYC).", "r²SCAN+SOC ground state and band symmetries (10 atoms, 4×4×4 k-mesh): 36 s on 16 vCPUs (AMD EPYC).", "r²SCAN+SOC single point with independent-particle optics (10 atoms, 4×4×4 k-mesh, 12×12×12 k-mesh for the optics, 260 bands): 9.1 min on 16 vCPUs (Intel Xeon).", "r²SCAN single point with independent-particle optics (10 atoms, 4×4×4 k-mesh, 12×12×12 k-mesh for the optics, 130 bands): 61 s on 16 vCPUs (Intel Xeon).", "r²SCAN single point with independent-particle optics (10 atoms, 105 k-points, 130 bands, k·p interpolation between the k-points): 1.7 min on 4 vCPUs (Intel Xeon).", "Together these used 3.1 vCPU-hours."]}}